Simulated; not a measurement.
{"guest": "Ir", "face": "RuAl(110)", "about": "Ir in place of Al, from the face inwards. That bears on whether it gathers at the face of a growing film of RuAl, or is buried in it. The face was cut from the crystal with a = 2.99 Å, with Al and Ru outermost. In r²SCAN+rVV10 a thinner clean slab has a lower magnetic state, which isn't used.", "method": "Plane-wave PAW DFT in VASP 6.6.1, with its usual datasets at 450 eV. rev-vdW-DF2 made the structures, from the proposals of the learned potential PET-MAD. RPBE, BEEF-vdW and r²SCAN+rVV10 are single points on those, with all lengths scaled to each one's own lattice. The face is an ideal one, in a small cell with no other defect, and energies are electronic unless they say otherwise. The slab is Al36Ru36, 10.6 Å thick with its lowest 24 atoms held, in a cell of 0.76 nm² by 24.1 Å. Its k-mesh is 3×3 for structures and 4×4 shifted for energies, which are extrapolated from a Gaussian smearing of 0.2 eV, and have a dipole correction. The slab's runs have no spin, and each state was tested for a magnet from one start in rev-vdW-DF2. Against rev-vdW-DF2's, lengths are +1.0% in RPBE, +0.6% in BEEF-vdW, -0.4% in r²SCAN+rVV10. The guest is counted from solid Ir, and the atom that it replaces from solid Al, which needn't be in equilibrium with this compound.", "search": "One Al atom was replaced in each of 3 of its planes. At each site, PET-MAD relaxed 32 starts up to 1.5 Å off the site, and DFT the lowest one or two that stayed within 2.4 Å of it and left the other atoms on theirs. Any structure in which whole planes of the film had slid was set aside, even if lower, since these values are for the unfaulted film. The guest may be lower between the atoms, on top of the face, or where a neighbour has filled the site, none of which is sought here, and nor is any barrier.", "known_errors": ["Our check against measurements, mostly quoted ones, had only lone atoms in pure metals, with no halogen and only two on a lattice site. It added the interstitials' zero-point energies. For the deepest H's energy against the enthalpy of solution in the bulk, in 14 cases (H), rev-vdW-DF2 was off by a mean 0.11 eV (24% of their mean size), and by 21% in the changes between them, which met our mark. The first figure is 42% in RPBE, 52% in BEEF-vdW and 23% in r²SCAN+rVV10. For the face's state against the deepest, beside the enthalpy of segregation, in 15 cases (C, S, Si and H), rev-vdW-DF2 was off by a mean 0.29 eV (23% of their mean size), and by 56% in the changes between them, which missed our mark. The first figure is 25% in RPBE, 25% in BEEF-vdW and 30% in r²SCAN+rVV10. Those on a lattice site were off by 0.70 eV (50%) and 0.75 eV (79%), against measurements that we had marked beforehand as weak.", "In random samples, the differences between a case's states and tops moved by a mean 0.01 eV (1% of their mean size) and at most 0.10 eV, in 174 cases, with two more k-points each way in rev-vdW-DF2. Lone atoms' formation energies then moved by a mean 0.01 eV (1% of their mean size) and at most 0.14 eV, in 171 cases. The Bader charges' grid wasn't tested.", "Our DFT code, a second code with its own datasets, differed on the energies between states and tops by a mean 0.02 eV (1% of their mean size) and at most 0.14 eV, in 122 cases, and in r²SCAN+rVV10 by a mean 0.02 eV (1% of their mean size) and at most 0.15 eV, in 122 cases. It didn't repeat the formation energies.", "On lattice sites, a larger slab moved those differences in rev-vdW-DF2 by a mean 0.11 eV (13% of their mean size) and at most 0.53 eV, in 18 cases, and the formation energies by a mean 0.09 eV (5% of their mean size) and at most 0.59 eV, in 20 cases.", "Between the atoms, a larger slab moved those differences in rev-vdW-DF2 by a mean 0.08 eV (4% of their mean size) and at most 0.37 eV, in 9 cases, and the formation energies by a mean 0.05 eV (4% of their mean size) and at most 0.20 eV, in 9 cases.", "With three times the starts, on the same potential, 1 of 119 states and 1 of 15 tops were new or over 0.05 eV lower."], "sites": [{"site_under_the_outermost_atoms_Å": 0.0, "the_guest_lies": "in the site", "formation_energy_eV": {"rev-vdW-DF2": 1.86, "RPBE": 1.72, "BEEF-vdW": 1.82, "r²SCAN+rVV10": 2.01, "range": "0.29 eV, 16% of their mean size", "signs": "agree"}, "energy_over_that_at_4.2_Å_eV": {"rev-vdW-DF2": -0.2, "RPBE": -0.28, "BEEF-vdW": -0.28, "r²SCAN+rVV10": -0.24, "range": "0.08 eV, 32% of their mean size", "signs": "agree"}, "in_rev-vdW-DF2": {"move_off_the_site_Å": 0.01, "height_over_the_clean_face's_outermost_atoms_Å": 0.01, "nearest_neighbours_Å": {"Ru": [2.58, 2.58, 2.6, 2.6, 2.6, 2.6], "Al": [2.94, 2.94, 3.03, 3.03]}, "bader_charge_e": -0.53, "largest_move_of_a_film_atom_Å": 0.11, "it_and_its_neighbours_Å": "Ir 0.00 0.00 0.01; Ru 0.50 -1.41 -2.08; Ru -0.50 1.42 -2.08; Ru 2.51 -0.69 -0.04; Ru -2.51 0.69 -0.04; Ru 1.50 2.13 -0.05; Ru -1.50 -2.13 -0.05; Al 1.00 -2.76 0.08; Al -1.00 2.77 0.08; Al -2.01 -0.70 -2.14; Al 2.00 0.71 -2.14"}}, {"site_under_the_outermost_atoms_Å": 2.1, "the_guest_lies": "in the site", "formation_energy_eV": {"rev-vdW-DF2": 1.99, "RPBE": 1.93, "BEEF-vdW": 2.04, "r²SCAN+rVV10": 2.2, "range": "0.27 eV, 13% of their mean size", "signs": "agree"}, "energy_over_that_at_4.2_Å_eV": {"rev-vdW-DF2": -0.07, "RPBE": -0.06, "BEEF-vdW": -0.07, "r²SCAN+rVV10": -0.05, "range": "0.02 eV, of values near zero", "signs": "agree"}, "in_rev-vdW-DF2": {"move_off_the_site_Å": 0.12, "height_over_the_clean_face's_outermost_atoms_Å": -2.0, "nearest_neighbours_Å": {"Ru": [2.61, 2.61, 2.61, 2.61, 2.62, 2.62, 2.67, 2.68], "Al": [2.87, 2.87, 2.98, 2.98, 3.05, 3.05]}, "bader_charge_e": -0.52, "largest_move_of_a_film_atom_Å": 0.14, "it_and_its_neighbours_Å": "Ir 0.00 0.00 -2.00; Ru -0.52 1.53 0.04; Ru 0.52 -1.53 0.04; Ru 1.50 2.13 -2.09; Ru -1.50 -2.13 -2.09; Ru -2.52 0.71 -2.10; Ru 2.52 -0.72 -2.10; Ru -0.50 1.40 -4.23; Ru 0.50 -1.40 -4.23; Al -1.92 -0.66 0.03; Al 1.92 0.66 0.03; Al -1.00 2.81 -2.13; Al 1.00 -2.81 -2.13; Al 1.99 0.70 -4.20; Al -1.99 -0.70 -4.20"}}, {"site_under_the_outermost_atoms_Å": 4.2, "the_guest_lies": "in the site", "formation_energy_eV": {"rev-vdW-DF2": 2.06, "RPBE": 2.0, "BEEF-vdW": 2.1, "r²SCAN+rVV10": 2.25, "range": "0.25 eV, 12% of their mean size", "signs": "agree"}, "in_rev-vdW-DF2": {"move_off_the_site_Å": 0.01, "height_over_the_clean_face's_outermost_atoms_Å": -4.21, "nearest_neighbours_Å": {"Ru": [2.61, 2.61, 2.61, 2.61, 2.61, 2.61, 2.62, 2.62], "Al": [2.97, 2.97, 2.99, 2.99, 2.99, 2.99]}, "bader_charge_e": -0.51, "largest_move_of_a_film_atom_Å": 0.08, "it_and_its_neighbours_Å": "Ir 0.00 0.00 -4.21; Ru -1.50 -2.13 -4.21; Ru 1.50 2.13 -4.21; Ru 0.50 -1.42 -6.34; Ru -0.50 1.42 -6.34; Ru -2.51 0.72 -4.21; Ru 2.51 -0.72 -4.21; Ru 0.51 -1.43 -2.07; Ru -0.50 1.43 -2.07; Al -1.99 -0.70 -2.11; Al 1.99 0.70 -2.11; Al 1.00 -2.82 -4.20; Al -1.00 2.82 -4.20; Al -1.99 -0.70 -6.33; Al 1.99 0.70 -6.33"}}], "run_times": ["rev-vdW-DF2 single points on a crystal at several volumes in VASP, 3 runs (1 to 2 atoms): 359 to 379 s each on 16 vCPUs (AMD EPYC).", "RPBE single points on a crystal at several volumes in VASP, 3 runs (1 to 2 atoms): 19 to 35 s each on 16 vCPUs (AMD EPYC).", "BEEF-vdW single points on a crystal at several volumes in VASP, 3 runs (1 to 2 atoms): 226 to 378 s each on 16 vCPUs (AMD EPYC, Intel Xeon).", "r²SCAN+rVV10 single points on a crystal at several volumes in VASP, 3 runs (1 to 2 atoms): 80 to 100 s each on 16 vCPUs (AMD EPYC).", "a search with the learned potential PET-MAD, 4 runs (72 atoms): 34 to 50 s each on 16 vCPUs (AMD EPYC, Intel Xeon).", "rev-vdW-DF2 relaxation of a slab in VASP, with the learned potential PET-MAD choosing the steps, 5 runs (72 atoms): 670 to 992 s each on 16 vCPUs (AMD EPYC, Intel Xeon).", "rev-vdW-DF2 single point on a slab in VASP, with Bader's charges by critic2, 4 runs (72 atoms): 677 to 782 s each on 16 vCPUs (AMD EPYC, Intel Xeon).", "RPBE, BEEF-vdW and r²SCAN+rVV10 single points on a slab in VASP, 4 runs (72 atoms): 2,503 to 5,454 s each on 16 vCPUs (AMD EPYC, Intel Xeon).", "rev-vdW-DF2 test for spin in VASP, 4 runs (72 atoms): 2,298 to 2,867 s each on 16 vCPUs (AMD EPYC, Intel Xeon)."]}